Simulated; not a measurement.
{"formula": "Mn2FeIr", "space_group": "I-4m2", "property": "Bader charges", "method": {"name": "r²SCAN, with Bader's analysis of the density", "program": "our DFT code", "known_error": "In our tests on over 100 crystals, our DFT code's and VASP's mean charges of an element differed by 0.01 e in the median, and by about 0.3 e at most, in perchlorates, where our DFT code's match a calculation with all the electrons."}, "notes": ["A Bader charge is not an oxidation state: in a salt it's usually smaller, and in an alloy it also counts how the atoms share the space.", "Our own script averages the atoms' charges, and gives any maximum of the density on a bond between two like atoms of a non-metal or metalloid to those atoms.", "Electrons between the atoms, as in an electride, count as an atom's unless the density has a maximum there.", "The values leave out spin–orbit coupling.", "The remaining notes are on the crystal's structure and ground state.", "r²SCAN puts the magnetic metals Cr, Fe and Co too low in energy beside many of their compounds, so one that has been made can seem unstable, most of all where that element is among its competing phases.", "r²SCAN can give a metal moments that are too large, or that the real one lacks, and can choose the wrong order.", "r²SCAN's large moments on Mn made several metals' volumes over 5% too large in our tests."], "structure": {"cell": {"a": 3.821, "c": 7.379}, "sites": [["Mn", "2a", 0, 0, 0], ["Mn", "2c", 0, 0.5, 0.25], ["Fe", "2b", 0, 0, 0.5], ["Ir", "2d", 0, 0.5, 0.75]], "relaxed_in": "r²SCAN", "starting_structure": "a calculated one from the Alexandria database"}, "values": {"mean_charges_e": {"Mn": 0.58, "Fe": 0.32, "Ir": -1.48}, "mean_basin_volumes_Å3": {"Mn": 11.0, "Fe": 11.5, "Ir": 20.3}}, "ground_state": {"method": "r²SCAN", "program": "our DFT code", "energy_above_hull_meV_per_atom": 61, "magnetic_order": "ferrimagnetic"}, "run_times": {"this_property": ["Our DFT code, r²SCAN single point with Bader charges (4 atoms, 3,888 k-points, spin-polarised): 2.0 min on 4 vCPUs (AMD EPYC)."]}}